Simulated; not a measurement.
{"formula": "Ti8C2N3", "space_group": "C2/m", "property": "surface energy and work function", "of": {"face": "(0 0 1)", "termination": "half a plane of N, with 4 Ti at 1.28 Å beneath it as cut"}, "method": {"name": "r²SCAN on a slab", "program": "dft", "known_error": "In our r²SCAN tests, work functions were 0.2 eV too low on average and up to 0.7 (37 faces of 16 crystals), and five elements' mean surface energies within 21% of measurement; compounds' are untested."}, "notes": ["The surface stress is rough: in our test on one face of a metal, it went from 0.8 to 1.9 N/m with the mesh and the thickness.", "The cut leaves half of one plane on each side, and a face that ends in a whole plane can have very different values.", "The cut breaks 37.9 Ti–Ti (3.03 to 3.16 Å) and 9.5 Ti–N (2.10 to 2.11 Å) bonds per nm², for the two new faces together.", "The slab is bare and stoichiometric. A learned potential (PET-OMat) chose its cut and starting positions, from which r²SCAN relaxed it. A reconstruction may have been missed, and no other thickness was tried."], "structure": {"cell": {"a": 10.48, "b": 6.043, "c": 5.175, "beta": 109.97}, "sites": [["Ti", "4i", 0.1184, 0, 0.7433], ["Ti", "4i", 0.3772, 0, 0.2716], ["Ti", "8j", 0.1244, 0.2408, 0.2608], ["C", "4i", 0.252, 0, 0.5119], ["N", "2a", 0, 0, 0], ["N", "4h", 0, 0.2501, 0.5]], "relaxed_in": "r²SCAN", "starting_structure": "a calculated one from the Alexandria database", "slab": {"atoms": 78, "thickness_A": 14.6, "surface_cell": {"a": 6.05, "b": 10.47, "gamma": 90.1}}}, "values": {"surface_energy_J_per_m2": 2.52, "work_function_eV": 4.76, "tensile_surface_stress_averaged_over_directions_N_per_m": 0.6, "outer_atoms_move_out_from_slab_middle_A": {"N": -0.17}}, "ground_state": {"method": "r²SCAN", "program": "dft", "energy_above_hull_meV_per_atom": 30, "magnetic_order": "none"}, "notes_on_the_results": {"notes": ["Another cut of this face gives 2.5 J/m², as the mean of its two sides."]}, "run_times": {"this_property": ["The learned potential PET-OMat, first guess at the structure, which DFT may not use (13 atoms): 12 s on 4 vCPUs (Intel Xeon).", "The learned potential PET-OMat, screening and relaxations of candidate slabs, 3 runs (at most 112 atoms): from 42 s (1 face) to 5.5 min (15 faces) on 16 vCPUs (AMD EPYC), summing to 7.1 min.", "r²SCAN relaxation in a fixed cell, 2 runs (24 k-points, cell with vacuum): 1.8 min (65 atoms, 6 steps) and 2.2 min (78 atoms, 5 steps) on 16 vCPUs (AMD EPYC).", "r²SCAN single point, 3 runs: from 43 s (13 atoms, 1,395 k-points) to 3.1 min (78 atoms, 54 k-points, cell with vacuum) on 16 vCPUs (AMD EPYC), summing to 5.2 min.", "r²SCAN single point (26 atoms, 756 k-points): 6 s on one H100 GPU.", "r²SCAN relaxation in a fixed cell, 2 runs (cell with vacuum, 5 steps): 39 s (26 atoms, 42 k-points) and 71 s (39 atoms, 36 k-points) on 16 vCPUs (Intel Xeon).", "r²SCAN single point, 2 runs (cell with vacuum): 51 s (26 atoms, 99 k-points) and 1.7 min (39 atoms, 81 k-points) on 16 vCPUs (Intel Xeon).", "r²SCAN single point, 2 runs (13 atoms): 62 s (1,134 k-points) and 4.3 min (1,287 k-points) on 4 vCPUs (Intel Xeon).", "Together these used 5.9 vCPU-hours and 6 s of an H100.", "These runs were for 4 cuts of its faces together."]}}